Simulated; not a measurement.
{"formula": "Th2ScAl3", "space_group": "P6_3/mmc", "property": "optical response and colour of a metal", "method": {"name": "r²SCAN", "program": "dft", "known_error": "In our tests on 21 metals, its reflectance near 633 nm missed the measured one by 4 percentage points in the median, but by 19 to 28 in copper, TiN and AuAl₂, and in an earlier test by 38 in VN."}, "notes": ["The spectrum is that of independent particles, without local fields or spin–orbit coupling. The free electrons' damping isn't calculated, but taken as 0.1 eV. The transitions between bands are smeared by 0.1 eV, and their lifetimes, which would smooth peaks and dips, are left out.", "A reflectance is a flat surface's at normal incidence, and the colour is that of its mirror reflection in daylight. They and ε are means over polarisations. The film is free-standing and has that mean ε, and the sunlight is AM1.5G. The sphere is far smaller than the wavelength, and a value for a range is a mean over photon energy. The dip is the lowest clear local minimum from 390 to 750 nm, and its place is only rough.", "The lowest plasmon is taken as the first energy at which ε₁ rises through zero with an ε₂ under 2, or under 5 if that zero is sharp. The strongest peak of energy loss can lie far higher. Over 8 eV ε₁ often grazes zero, so the plasmon can be many eV wide, and another zero could have counted. Its energy hasn't been tested against measurement."], "values": {"unscreened_plasma_energy_of_free_electrons_eV": 2.64, "polarisation_of_plasmon_and_onset": "none, as they are those of the mean ε", "lowest_plasmon_eV": 13.89, "interband_onset_eV": null, "reflectance_percent": {"450 nm": 67, "550 nm": 67, "633 nm": 67, "650 nm": 67}, "permittivity_at_633_nm": {"ε1": -8.6, "ε2": 30}, "dip_in_reflectance": {"wavelength_nm": 740, "reflectance_percent": 65}, "interband_ε2": {"0.5 eV": 105, "0.75 eV": 68, "1 eV": 62, "1.25 eV": 48, "1.5 eV": 39, "2 eV": 30, "3 eV": 14, "5 eV": 9.1}, "plasmonic_quality_−ε1/ε2_at_633_nm": 0.29, "colour_CIELAB": {"L*": 86, "a*": 0, "b*": 0, "C*": 0}, "sunlight_absorbed_by_an_opaque_piece_percent": 32, "daylight_through_a_10_nm_film_percent": 15, "width_of_hyperbolic_range_eV": 0.0, "absorption_of_a_small_sphere_in_water_um2_per_um3": {"400 to 700 nm": 10, "700 to 1350 nm": 3.2}, "mean_interband_ε2_from_800_to_2500_nm": 60}, "structure": {"cell": {"a": 5.846, "c": 9.362}, "sites": [["Th", "4f", "1/3", "2/3", 0.0547], ["Sc", "2a", 0, 0, 0], ["Al", "6h", 0.8269, 0.6538, 0.25]], "relaxed_in": "r²SCAN", "starting_structure": "a guess, made by putting other elements into another crystal's structure, and relaxing or resizing it with learned potentials"}, "ground_state": {"method": "r²SCAN", "program": "dft", "energy_above_hull_meV_per_atom": 0, "magnetic_order": "none"}, "notes_on_the_results": {"notes": ["The free electrons' plasma energy is 2.64 eV (2.7 across c and 2.6 along c). The mean ε₁ first rises through zero at 0.16 eV, but with an ε₂ of 321 that is too damped to count as a plasmon. The lowest zero that is sharp, or has little loss, is the plasmon at 13.89 eV.", "Up to 8 eV, the mean ε₂ of the transitions between bands has a local peak of 9.1 at 5.0 eV. It is already over 1 at 0.3 eV, the lowest energy that is looked at, so no onset is given. A clear window, in which it stays under 1 just above the plasmon, is looked for only where the plasmon lies under 5 eV.", "At 633 nm, by axis, ε is −17 + 29i across c and 8.1 + 32i along c. Depending on the polarisation, it reflects 71% across c and 58% along c, a contrast of 14 points by the unrounded values.", "Between 0.5 and 5 eV, a small sphere of it in water absorbs with its most prominent peak at 4.13 eV, where its cross-section for each volume is 86 μm² per μm³ and ε is −3.6 + 4.6i for the polarisation that absorbs most. The sphere's plasmon needs ε₁ near −3.5 and a small ε₂.", "From 0.77 eV to 2.14 eV, ε₁ is negative for one polarisation and positive for another, and that is the widest of several such stretches. But to count as hyperbolic it has to be larger in size than ε₂ in both, and no such range is 0.05 eV wide. Within that stretch it comes nearest at 1.88 eV, where ε is −18 + 33i across c and 8.3 + 29i along c."]}, "run_times": {"this_property": ["r²SCAN single point with independent-particle optics (12 atoms, 320 k-points, 181 bands, k·p interpolation between the k-points): 2.3 min on 4 vCPUs (Intel Xeon)."]}}